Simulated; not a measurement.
{"formula": "TlRu(HF2)F4", "space_group": "P1", "property": "electric field gradients and quadrupole couplings", "method": {"name": "r²SCAN", "program": "dft", "known_error": "In our tests on 74 crystals, none a known magnet or with a U, 83 quadrupole couplings lay typically 10% from the measured ones, but small ones can be far off, and in four salts with nearly degenerate d orbitals Fe's Mössbauer splittings were mostly 1.6 to 3 times too large."}, "notes": ["The gradients are for atoms at rest. Vzz is the tensor's principal value of largest size. A coupling is the size of eQVzz/h, for the isotope's tabulated quadrupole moment Q (Stone, IAEA, INDC(NDS)-0833, 2021). A site's number counts its element's sites in the structure's order.", "Spin–orbit coupling is left out, which can move the gradients at and beside Tl. In our tests it moved some heavy elements' by next to nothing, and Bi's in Bi₂Se₃ by over half.", "We haven't compared a gradient at Tl with measurement, so the known error doesn't cover it.", "The gradients are those of the magnetic state, whose order, uneven filling of the orbitals or slight distortion can give a site a gradient or an asymmetry that the structure's symmetry forbids. Where it makes a site's atoms differ, the largest is given. An NQR line leaves out the hyperfine field of that order, which would split it.", "Our tests had no ²H.", "The remaining notes are on the crystal's structure and ground state.", "The magnetic orders were compared without spin–orbit coupling, which is strong on Ru, and can change which is lowest.", "r²SCAN can choose the wrong magnetic order, or give one to a crystal that really has none."], "caution": "The crystal's structure or ground state is in some doubt; see the notes after the results.", "values": {"sites": {"Tl": {"Vzz_1e21_V_per_m2": 5.65, "asymmetry": 0.23}, "Ru": {"Vzz_1e21_V_per_m2": -15.3, "asymmetry": 0.74, "isotope": "101Ru", "quadrupole_coupling_size_MHz": 171, "highest_NQR_line_MHz": 47.2}, "H": {"Vzz_1e21_V_per_m2": 0.9, "asymmetry": 0.26, "Vzz_axis": "towards a neighbouring F", "isotope": "2H", "quadrupole_coupling_size_MHz": 0.062, "highest_NQR_line_MHz": 0.051}, "F1": {"Vzz_1e21_V_per_m2": 11.2, "asymmetry": 0.22}, "F2": {"Vzz_1e21_V_per_m2": 14.1, "asymmetry": 0.48}, "F3": {"Vzz_1e21_V_per_m2": 12.9, "asymmetry": 0.72}, "F4": {"Vzz_1e21_V_per_m2": 13.3, "asymmetry": 0.78}, "F5": {"Vzz_1e21_V_per_m2": 14.5, "asymmetry": 0.41}, "F6": {"Vzz_1e21_V_per_m2": 11.6, "asymmetry": 0.09}}}, "structure": {"cell": {"a": 5.034, "b": 5.39, "c": 5.799, "alpha": 80.77, "beta": 84.54, "gamma": 62.1}, "sites": [["Tl", "1a", 0, 0, 0], ["Ru", "1a", 0.5552, 0.6412, 0.5235], ["H", "1a", 0.5461, 0.1482, 0.5199], ["F", "1a", 0.142, 0.8609, 0.4746], ["F", "1a", 0.468, 0.4925, 0.8326], ["F", "1a", 0.5535, 0.9604, 0.6552], ["F", "1a", 0.55, 0.3243, 0.39], ["F", "1a", 0.631, 0.7946, 0.2121], ["F", "1a", 0.9624, 0.4222, 0.577]], "relaxed_in": "r²SCAN", "starting_structure": "a calculated one from the Alexandria database"}, "ground_state": {"method": "r²SCAN", "program": "dft", "energy_above_hull_meV_per_atom": 22, "magnetic_order": "antiferromagnetic"}, "notes_on_the_results": {"notes": ["The remaining notes are on the crystal's structure and ground state.", "Without a U, the gap in r²SCAN of a compound with moments on an open d shell can be several times too narrow."]}, "run_times": {"this_property": ["r²SCAN single point with electric field gradients (18 atoms, 144 k-points, spin-polarised): 47 s on 16 vCPUs (Intel Xeon)."]}}